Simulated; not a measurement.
{"formula": "ScRu2", "space_group": "P6_3/mmc", "property": "thermal expansion", "method": {"name": "the quasi-harmonic approximation to first order (Grüneisen's relation), by finite displacements in r²SCAN", "program": "The DFT code for the forces and stresses, with our own scripts for the phonons and their sums", "known_error": "In our test of r²SCAN on 24 metals, mostly elements, the mean coefficient near 300 K was typically 10% from the measured one, and nine in ten were within 27%, while along an axis r²SCAN and PBEsol differed by up to 7 × 10⁻⁶/K in seven metals, and by 17 in a layered one."}, "notes": ["The phonons are frozen waves at 2 special wavevectors, in supercells of up to 24 atoms, with the crystal pulled and pushed by up to 0.8%.", "The modes and the stiffness are kept as at 0 K, so above 300 K a real crystal's coefficient usually rises further than these do.", "The full quasi-harmonic approximation, which lets the crystal soften as it swells, is no surer than the first order. Here the full approximation takes each frequency as a straight line in the strain. In our test on seven cubic crystals, a fifth to a third of its rise over the first-order value came from that simplification.", "In our test, a finer set of wavevectors typically moved the Grüneisen parameter of a group of modes by under 0.1, but by up to 0.4, and its mean frequency by up to 6%.", "The listed modes are at the volume of 0 K, and their Grüneisen parameters are for pressure from all sides. A single mode's is less sure than a group's, above all at a low frequency.", "In a metal the axes are much less sure than their mean.", "Left out are defects, melting and other changes of phase, and any anharmonicity beyond the modes' shift with strain.", "A mean coefficient is over the directions, and at one temperature unless a range is named. The bulk moduli are Reuss's bound. Those at 0 and 300 K are the static lattice's at those temperatures' volumes, so they have only the softening that comes from swelling. The modes are grouped by frequency, and their Grüneisen parameters are weighted by heat capacity. Those, the thermal pressures and any compliances are at the volume of 0 K with zero-point motion, and the mean coefficient is the thermal pressure over three times the modulus there."], "caution": "Some of these results are doubtful; see the notes after them.", "values": {"mean_linear_expansion_at_300_K_1e-6_per_K": 7.9, "expansion_by_axis_at_300_K_1e-6_per_K": {"a": 14.3, "b": 14.3, "c": -4.9}, "thermal_pressure_by_axis_at_300_K_MPa_per_K": {"a": 5.8, "b": 5.8, "c": 3.3}, "compliances_at_0_K_per_TPa": {"S11 + S12": 3.8, "S13": -2.3, "S33": 6.57}, "mean_linear_expansion_by_temperature_1e-6_per_K": {"100 K": 5.2, "200 K": 7.3, "300 K": 7.9, "400 K": 8.1, "500 K": 8.3, "700 K": 8.4, "1000 K": 8.6, "1300 K": null}, "mean_linear_expansion_from_300_to_1000_K_1e-6_per_K": 8.4, "fully_quasi_harmonic_expansion_at_300_K_1e-6_per_K": 8.3, "electrons_part_of_expansion_1e-6_per_K": 0.1, "mean_gruneisen_parameter_at_300_K": 1.92, "mean_frequency_by_third_of_the_modes_cm-1": {"lowest": 101, "middle": 157, "highest": 234}, "gruneisen_parameter_by_third_of_the_modes": {"lowest": 1.7, "middle": 2.1, "highest": 2.0}, "part_of_mean_expansion_by_third_of_the_modes_1e-6_per_K": {"lowest": 2.4, "middle": 2.8, "highest": 2.5}, "thermal_pressure_at_300_K_MPa_per_K": 4.8, "zero_point_swelling_percent_of_volume": 0.3, "volume_at_300_K_Å3_per_atom": 16.26, "density_at_300_K_g_per_cm3": 8.41, "static_bulk_modulus_GPa": 204, "bulk_modulus_at_0_K_GPa": 202, "bulk_modulus_at_300_K_GPa": 198, "heat_capacity_at_constant_pressure_at_300_K_J_per_K_mol_atoms": 24.6, "specific_heat_at_300_K_J_per_g_K": 0.298, "electrons_part_of_heat_capacity_J_per_K_mol_atoms": 0.7, "calculated_wavevectors": [{"at": "A", "percent_of_zone": 25.0, "modes_as_cm-1_and_gruneisen_parameter": [[45, 1.1], [45, 1.1], [45, 1.1], [45, 1.1], [90, 4.3], [90, 4.3], [90, 4.3], [90, 4.3], [105, 2.1], [105, 2.1], [119, -0.3], [119, -0.3], [126, 2.6], [126, 2.6], [126, 2.6], [126, 2.6], [153, 1.9], [153, 1.9], [153, 1.9], [153, 1.9], [166, 2.1], [166, 2.1], [182, 2.38], [182, 2.38], [182, 2.38], [182, 2.38], [218, 2.1], [218, 2.1], [235, 1.81], [235, 1.81], [235, 1.81], [235, 1.81], [241, 1.81], [241, 1.81], [294, 2.32], [294, 2.32]]}, {"at": "L", "percent_of_zone": 75.0, "modes_as_cm-1_and_gruneisen_parameter": [[93, 1.0], [93, 1.0], [98, 1.5], [98, 1.5], [103, 1.3], [103, 1.3], [109, 1.2], [109, 1.2], [114, 2.4], [114, 2.4], [125, 2.4], [125, 2.4], [138, 2.2], [138, 2.2], [141, 1.3], [141, 1.3], [160, 2.2], [160, 2.2], [169, 2.1], [169, 2.1], [170, 2.06], [170, 2.06], [178, 2.28], [178, 2.28], [205, 1.97], [205, 1.97], [215, 1.77], [215, 1.77], [236, 1.91], [236, 1.91], [237, 2.34], [237, 2.34], [244, 1.82], [244, 1.82], [270, 2.13], [270, 2.13]]}]}, "structure": {"cell": {"a": 5.096, "c": 8.607}, "sites": [["Sc", "4f", "1/3", "2/3", 0.0682], ["Ru", "2a", 0, 0, 0], ["Ru", "6h", 0.828, 0.656, 0.25]], "relaxed_in": "r²SCAN", "starting_structure": "a calculated one from the Materials Project"}, "ground_state": {"method": "r²SCAN", "program": "dft", "energy_above_hull_meV_per_atom": 0, "magnetic_order": "none"}, "notes_on_the_results": {"notes": ["The wavevectors were chosen by the learned potentials PET-OMAD and PET-MAD, which give 7.7 and 10.0 × 10⁻⁶/K for the mean coefficient at 300 K, on structures that the potentials relaxed and DFT didn't. In our tests such a set typically missed a denser one's mean coefficient by 1%, and one time in ten by 4%, and an axis by three times as much.", "By 1300 K its length along an axis has changed by over 1.7%, beyond which this first-order theory isn't trusted. At face value, and if the crystal stays solid, its mean coefficient is 8.8 × 10⁻⁶/K at 1300 K, which isn't counted as a result.", "Modes with a negative Grüneisen parameter cancel under 1% of what the rest adds to the mean coefficient.", "In DFT the crystal has no imaginary mode at the wavevectors that were calculated for these numbers, near the volume that zero-point motion gives it. The electrons are smeared by 0.25 eV, which can hide an instability that comes from states near the Fermi level. The crystal is stable throughout the zone in the learned potentials PET-OMAD, PET-MAD and PET-OMat, on structures that the potentials relaxed and DFT didn't.", "A separate calculation of its harmonic spectrum, by frozen waves, found no imaginary mode at its own wavevectors."]}, "run_times": {"this_property": ["The learned potential PET-OMAD, relaxation, and quasi-harmonic phonons in supercells (12-atom unit cell): 84 s on 4 vCPUs (Intel Xeon).", "The learned potential PET-MAD, relaxation, and quasi-harmonic phonons in supercells (12-atom unit cell): 94 s on 4 vCPUs (Intel Xeon).", "The learned potential PET-OMat, relaxation, and quasi-harmonic phonons in supercells (12-atom unit cell): 80 s on 4 vCPUs (Intel Xeon).", "r²SCAN single point, 14 runs (12 atoms, 405 k-points): 15 to 34 s each on 4 vCPUs (Intel Xeon), summing to 6.3 min.", "r²SCAN single point, 36 runs (24 atoms): from 17 s (84 k-points) to 62 s (96 k-points) on 16 vCPUs, summing to 23 min.", "Together these used 6.9 vCPU-hours."]}}